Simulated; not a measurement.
{"guest": "C", "face": "Pd(100)", "about": "C in place of Pd, from the face inwards. That bears on whether it gathers at the face of a growing film of Pd, or is buried in it.", "method": "Plane-wave PAW DFT in VASP 6.6.1, with its usual datasets at 450 eV. rev-vdW-DF2 made the structures, from the proposals of the learned potential PET-MAD. RPBE, BEEF-vdW and r²SCAN+rVV10 are single points on those, with all lengths scaled to each one's own lattice. The face is an ideal one, in a small cell with no other defect, and energies are electronic unless they say otherwise. The slab is Pd48, 9.7 Å thick with its lowest 16 atoms held, in a cell of 0.61 nm² by 23.3 Å. Its k-mesh is 3×3 for structures and 5×5 for energies, which are extrapolated from a Gaussian smearing of 0.2 eV, and have a dipole correction. The slab's runs have no spin, and each state was tested for a magnet from one start in rev-vdW-DF2. Against rev-vdW-DF2's, lengths are +1.8% in RPBE, +1.8% in BEEF-vdW, -0.3% in r²SCAN+rVV10. The guest is counted from CH4 less 2 H2, in the gas, and the atom that it replaces from solid Pd.", "search": "One Pd atom was replaced in each of 3 of its planes. At each site, PET-MAD relaxed 32 starts up to 1.5 Å off the site, and DFT the lowest one or two that stayed within 2.4 Å of it and left the other atoms on theirs. Any structure in which whole planes of the film had slid was set aside, even if lower, since these values are for the unfaulted film. The guest may be lower between the atoms, on top of the face, or where a neighbour has filled the site, none of which is sought here, and nor is any barrier.", "known_errors": ["Our check against measurements, mostly quoted ones, had only lone atoms in pure metals, with no halogen and only two on a lattice site. It added the interstitials' zero-point energies. For the deepest H's energy against the enthalpy of solution in the bulk, in 14 cases (H), rev-vdW-DF2 was off by a mean 0.11 eV (24% of their mean size), and by 21% in the changes between them, which met our mark. The first figure is 42% in RPBE, 52% in BEEF-vdW and 23% in r²SCAN+rVV10. For the face's state against the deepest, beside the enthalpy of segregation, in 15 cases (C, S, Si and H), rev-vdW-DF2 was off by a mean 0.29 eV (23% of their mean size), and by 56% in the changes between them, which missed our mark. The first figure is 25% in RPBE, 25% in BEEF-vdW and 30% in r²SCAN+rVV10. Those on a lattice site were off by 0.70 eV (50%) and 0.75 eV (79%), against measurements that we had marked beforehand as weak.", "In random samples, the differences between a case's states and tops moved by a mean 0.01 eV (1% of their mean size) and at most 0.10 eV, in 174 cases, with two more k-points each way in rev-vdW-DF2. Lone atoms' formation energies then moved by a mean 0.01 eV (1% of their mean size) and at most 0.14 eV, in 171 cases. The Bader charges' grid wasn't tested.", "Our DFT code, a second code with its own datasets, differed on the energies between states and tops by a mean 0.02 eV (1% of their mean size) and at most 0.14 eV, in 122 cases, and in r²SCAN+rVV10 by a mean 0.02 eV (1% of their mean size) and at most 0.15 eV, in 122 cases. It didn't repeat the formation energies.", "On lattice sites, a larger slab moved those differences in rev-vdW-DF2 by a mean 0.11 eV (13% of their mean size) and at most 0.53 eV, in 18 cases, and the formation energies by a mean 0.09 eV (5% of their mean size) and at most 0.59 eV, in 20 cases.", "Between the atoms, a larger slab moved those differences in rev-vdW-DF2 by a mean 0.08 eV (4% of their mean size) and at most 0.37 eV, in 9 cases, and the formation energies by a mean 0.05 eV (4% of their mean size) and at most 0.20 eV, in 9 cases.", "With three times the starts, on the same potential, 1 of 119 states and 1 of 15 tops were new or over 0.05 eV lower."], "sites": [{"site_under_the_outermost_atoms_Å": 0.0, "the_guest_lies": "beside or over the vacancy, rather than in it", "formation_energy_eV": {"rev-vdW-DF2": 1.75, "RPBE": 1.95, "BEEF-vdW": 1.92, "r²SCAN+rVV10": 1.85, "range": "0.20 eV, 11% of their mean size", "signs": "agree"}, "energy_over_that_at_3.9_Å_eV": {"rev-vdW-DF2": -0.74, "RPBE": -0.57, "BEEF-vdW": -0.54, "r²SCAN+rVV10": -0.68, "range": "0.20 eV, 32% of their mean size", "signs": "agree"}, "in_rev-vdW-DF2": {"move_off_the_site_Å": 2.17, "height_over_the_clean_face's_outermost_atoms_Å": 0.07, "nearest_neighbours_Å": {"Pd": [1.91, 1.95, 1.95, 1.97]}, "bader_charge_e": -0.24, "largest_move_of_a_film_atom_Å": 0.22, "it_and_its_neighbours_Å": "C 0.00 0.00 0.07; Pd 0.00 1.91 0.13; Pd 1.93 -0.23 0.10; Pd -1.93 -0.23 0.10; Pd 0.00 -0.24 -1.88"}}, {"site_under_the_outermost_atoms_Å": 1.9, "the_guest_lies": "beside or over the vacancy, rather than in it", "formation_energy_eV": {"rev-vdW-DF2": 2.04, "RPBE": 2.2, "BEEF-vdW": 2.28, "r²SCAN+rVV10": 2.11, "range": "0.24 eV, 11% of their mean size", "signs": "agree"}, "energy_over_that_at_3.9_Å_eV": {"rev-vdW-DF2": -0.44, "RPBE": -0.32, "BEEF-vdW": -0.18, "r²SCAN+rVV10": -0.42, "range": "0.26 eV, 76% of their mean size", "signs": "agree"}, "in_rev-vdW-DF2": {"move_off_the_site_Å": 2.19, "height_over_the_clean_face's_outermost_atoms_Å": 0.26, "nearest_neighbours_Å": {"Pd": [1.96, 1.96, 1.96, 1.96]}, "bader_charge_e": -0.25, "largest_move_of_a_film_atom_Å": 0.05, "it_and_its_neighbours_Å": "C 0.00 0.00 0.26; Pd 0.00 1.94 -0.02; Pd 1.94 0.00 -0.02; Pd -1.94 0.00 -0.02; Pd 0.00 -1.94 -0.02"}}, {"site_under_the_outermost_atoms_Å": 3.9, "the_guest_lies": "beside or over the vacancy, rather than in it", "formation_energy_eV": {"rev-vdW-DF2": 2.49, "RPBE": 2.52, "BEEF-vdW": 2.46, "r²SCAN+rVV10": 2.53, "range": "0.07 eV, 3% of their mean size", "signs": "agree"}, "in_rev-vdW-DF2": {"move_off_the_site_Å": 2.19, "height_over_the_clean_face's_outermost_atoms_Å": -1.69, "nearest_neighbours_Å": {"Pd": [1.94, 1.98, 1.98, 1.98, 1.98]}, "bader_charge_e": -0.22, "largest_move_of_a_film_atom_Å": 0.25, "it_and_its_neighbours_Å": "C 0.00 0.00 -1.69; Pd 0.00 0.00 0.25; Pd 1.96 0.00 -1.96; Pd 0.00 -1.96 -1.96; Pd 0.00 1.96 -1.96; Pd -1.96 0.00 -1.96"}}], "doubts": ["Some of these results are doubtful; see the notes after them."], "notes_on_the_results": {"doubts": ["The state at 1.9 Å isn't the lowest that was found. A structure with one of the film's atoms moved by over 1.5 Å lies 0.11 eV lower, in rev-vdW-DF2 on the structures' mesh, and such structures weren't sought for themselves."]}, "run_times": ["rev-vdW-DF2 single points on a crystal at several volumes in VASP (1 atoms): 374 s on 16 vCPUs (AMD EPYC).", "RPBE single points on a crystal at several volumes in VASP (1 atoms): 25 s on 16 vCPUs (AMD EPYC).", "BEEF-vdW single points on a crystal at several volumes in VASP (1 atoms): 225 s on 16 vCPUs (Intel Xeon).", "r²SCAN+rVV10 single points on a crystal at several volumes in VASP (1 atoms): 84 s on 16 vCPUs (AMD EPYC).", "a search with the learned potential PET-MAD, 4 runs (48 atoms): 53 to 70 s each on 16 vCPUs (AMD EPYC, Intel Xeon).", "rev-vdW-DF2 relaxation of a slab in VASP, with the learned potential PET-MAD choosing the steps, 9 runs (48 atoms): 314 to 774 s each on 16 vCPUs (AMD EPYC).", "rev-vdW-DF2 single point on a slab in VASP, with Bader's charges by critic2, 4 runs (48 atoms): 614 to 776 s each on 16 vCPUs (AMD EPYC).", "RPBE, BEEF-vdW and r²SCAN+rVV10 single points on a slab in VASP, 4 runs (48 atoms): 2,596 to 3,921 s each on 16 vCPUs (AMD EPYC).", "rev-vdW-DF2 test for spin in VASP, 4 runs (48 atoms): 1,107 to 1,660 s each on 16 vCPUs (AMD EPYC, Intel Xeon).", "rev-vdW-DF2 relaxation of a molecule, and its single points in four functionals, in VASP, 2 runs (2 to 5 atoms): 132 to 153 s each on 16 vCPUs (AMD EPYC)."]}